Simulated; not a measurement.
{"material": "rutile TiO₂ with 2 Al for Ti and 2 interstitial H in 8 formula units, in the lowest arrangement found, stress-free", "wanted": "its permittivity, soft modes and gap, as a capacitor's dielectric", "series": ["rutile TiO₂ with 2 Al for Ti in 8 formula units, made neutral, in the lowest arrangement found, stress-free: what makes it neutral changes", "rutile TiO₂ with n times 1 Al for Ti and 1 interstitial H, in the lowest arrangement found, stress-free: the share changes", "rutile TiO₂ with 2 M for Ti and 2 interstitial H in 8 formula units, in the lowest arrangement found, stress-free: M changes"], "method": "Plane-wave PAW DFT in VASP 6.6.1 (a patched build, r10), at 0 K and without spin, in a neutral periodic cell, Ti₆Al₂H₂O₁₆. It has a cutoff of 600 eV, mostly the GW potentials, a correction for Pulay stress, and 16 k-points, moved a quarter of a step off Γ. The learned potential PET-MAD relaxed all 264 distinct arrangements of the added and missing atoms. It then searched for distortions from 222 shaken starts, and PBEsol relaxed its lowest 6 minima and went on from the lowest. The arrangements had two searches, of which the second and longer favoured symmetric ones, and replaced the first only if PBEsol put it 3 meV per formula unit lower. Each functional relaxed the atoms and the lattice itself, and went on downhill wherever a vibration at Γ was unstable, alone or with a strain, whose stiffness was taken from the learned potential. So only distortions with this cell's period were tried. Force constants are by central differences: along all 75 directions in PBEsol, and along the soft and polar ones (11 in r²SCAN+rVV10 and 11 in the LDA) in the others, with PBEsol's between the rest. Optical permittivities and Born charges are by perturbation theory, which VASP doesn't have for meta-GGAs. So each permittivity that is labelled r²SCAN+rVV10 has that functional's structure and forces, but PBEsol's optical part and Born charges on that structure. For fields of 1 MV/cm, the atoms are relaxed at fixed strain under the field's forces on their zero-field Born charges, with the symmetry that the field leaves. Gaps are on a finer mesh through Γ. A hybrid's is for the r²SCAN+rVV10 structure, as PBEsol's gap there plus the hybrid's change from it on a coarse mesh. The dielectric-dependent hybrid is PBE0 with its share of exact exchange set to 1 over PBEsol's mean optical permittivity there.", "definitions": "Permittivities are relative and at fixed strain, for one domain with classical ions at 0 K, and have no part from moving walls, hopping defects or carriers. a, b and c are the conventional axes of the ideal rutile structure, as this cell deforms them. Where it shears them, values along a, b and c are along the three perpendicular directions that lie nearest to them. A mean is a third of the trace. A numerical range is for every force constant being 0.1 eV/Å² stiffer or softer, and a permittivity is given as over a value where a direction that carries a dipole is too flat to resolve. The permittivity between two fields is the change in electric displacement over the change in field, each applied to the relaxed cell. An axis's soft mode is the lowest transverse vibration that gives at least a tenth of the ions' permittivity along it, or else the one that gives most. Where several give about a tenth, a slight change in the forces can change which that is. A negative frequency is an imaginary one. A polar distortion is one that allows a polarisation which the ions on their ideal sites wouldn't, and may be only a dopant's off-centring. Shifts are from the nearest ideal sites, less the anions' mean shift. Their polarisation has no part from the electrons, and includes that of the atoms that move around a dopant or vacancy, which isn't ferroelectricity. Space groups hold within 0.012 Å, and coordinations are Hoppe's effective ones. A cell's framework is the bonds of the cations on Ti's sites, up to 1.3 times each one's mean length. The cell counts as its phase while it keeps most of the ideal framework's bonds, gains few others, and keeps roughly its shape, so it may be tilted, distorted, or rebuilt around a dopant.", "known_errors": ["Against measurements, where the first method is judged by marks that were set beforehand. In these checks alone, a cell with any polar distortion counts as having a 1/ε of 0, since none of the measured crystals is ferroelectric.", "1/ε of rutile, anatase, SnO₂ and GeO₂ at room temperature, in r²SCAN+rVV10, PBEsol and the LDA: 7 values are off by a mean 27%, 31% and 21%, or with signs −23%, −31% and −19% (mark 20%). That misses.", "1/ε of rutile, titanates and BaZrO₃ under 50 K, in r²SCAN+rVV10, PBEsol and the LDA: 6 values are off by a mean 32%, 49% and 31%, or with signs −27%, −49% and −2.7% (mark 20%). That misses.", "1/ε between undoped oxides or their axes, in r²SCAN+rVV10, PBEsol and the LDA: 20 changes are off by 23%, 24% and 26% of their mean size (mark 50%); the sign is right in 20, 20 and 20 of 20 (mark 80%). That passes. Scored again afterwards, with each polar cell's own permittivity: 20 changes are off by 24%, 26% and 26% of their mean size; the sign is right in 20, 19 and 20 of 20.", "1/ε with doping or alloying, in rutile, perovskites and MgO, where Al in rutile has only a sign, in r²SCAN+rVV10, PBEsol and the LDA: 7 changes are off by 132%, 122% and 136% of their mean size (mark 50%); the sign is right in 8, 5 and 7 of 10 (mark 80%). That misses. Scored again afterwards, with each polar cell's own permittivity: 7 changes are off by 62%, 72% and 63% of their mean size; the sign is right in 8, 6 and 7 of 10.", "SrTiO₃'s permittivity between ±1 MV/cm at room temperature, from a fit that is probably extrapolated, and which of two directions in rutile a field lowers more, in r²SCAN+rVV10, PBEsol and the LDA: 1 value is off by 39%, 54% and 17%, or with signs 39%, 54% and 17% (mark 30%); the sign is right in 1, 1 and 1 of 1 (mark 100%). That misses.", "Undoped oxides' soft modes at room temperature, in r²SCAN+rVV10, PBEsol and the LDA: 11 values are off by a mean 17%, 27% and 15%, or with signs −14%, −27% and −9% (mark 15%). That misses.", "Undoped oxides' lattice constants at room temperature, in r²SCAN+rVV10, PBEsol and the LDA: 12 values are off by a mean 0.2%, 0.3% and 1.2%, or with signs −0.2%, −0.3% and −1.2% (mark 0.5%). That passes.", "Undoped oxides' optical permittivity, which for the first method is PBEsol's on its structure, in r²SCAN+rVV10, PBEsol and the LDA: 7 values are off by a mean 15%, 16% and 15%, or with signs 15%, 16% and 15% (mark 10%). That misses.", "Undoped oxides' gaps, mostly optical ones, in HSE06, the dielectric-dependent hybrid, r²SCAN+rVV10, PBEsol and the LDA: 18 values are off by a mean 8%, 6%, 29%, 42% and 40%, or with signs −2.6%, 3.0%, −29%, −42% and −40% (mark 10%); 11 changes are off by 38%, 20%, 38%, 48% and 43% of their mean size (mark 50%); the sign is right in 10, 11, 10, 9 and 10 of 11 (mark 80%). That passes.", "Undoped rutile TiO₂ is much too soft here. Its permittivity in r²SCAN+rVV10 is about 270 along a and 440 along c, against a measured 90 and 167 at room temperature, and 115 and 251 at 4 K (Samara and Peercy). So it probably turns polar too readily with strain or dopants. In PBEsol even the stress-free crystal distorts, by its vibration at (½, ½, ¼), which the real one doesn't.", "A ferroelectric cell's permittivity is that of one frozen domain. So a dopant or strain that makes it more polar can lower it here, and yet raise it at room temperature, by bringing the Curie point nearer. No such permittivity has a check against measurements.", "A finer k-mesh moved a soft mode's force constant by up to 0.1 eV/Å² in rutile, anatase and SrTiO₃, which is about 3% of a permittivity of 100, and 30% of one of 1,000. Equivalent axes can differ by as much. Four cases were repeated whole on finer meshes, which moved their gaps by under 1%.", "In the first 63 repeats in Quantum ESPRESSO, with other potentials, PBEsol's 1/ε differed by a median 3%. Soft crystals differed more: KTaO₃'s permittivity was about 330 here and 2,500 there, and BaO's 109 and 75.", "A doped cell is one arrangement, and not an average over them. So the arrangement, and the cell's shape, can decide the sign of a change, and of a trend with the share.", "The learned potential slightly favours polar forms. Of the first 135 cells that were searched again from another seed, two ended lower, by 1 and 4 meV per formula unit. "], "static_permittivity_along_a_b_c": {"r²SCAN+rVV10": [46.7, 39.4, 71.1], "PBEsol": [52.1, 43.2, 85.3], "LDA": [54.0, 42.7, 75.8]}, "mean_static_permittivity": {"r²SCAN+rVV10": 52.4, "PBEsol": 60.2, "LDA": 57.5}, "principal_static_permittivities": {"r²SCAN+rVV10": [39.4, 46.5, 71.2], "PBEsol": [42.0, 53.1, 85.4], "LDA": [42.5, 53.8, 76.1]}, "optical_permittivity_along_a_b_c": {"PBEsol on the r²SCAN+rVV10 structure": [5.7, 5.6, 6.68], "PBEsol": [5.69, 5.59, 6.67], "LDA": [5.82, 5.72, 6.77]}, "along c (the most polarisable axis in PBEsol)": {"static_permittivity's_numerical_range": {"r²SCAN+rVV10": [69.3, 72.9], "PBEsol": [82.6, 88.1], "LDA": [73.9, 77.8]}, "permittivity_between_fields_of_±1_MV_per_cm": {"r²SCAN+rVV10": 69.9, "PBEsol": 83.7, "LDA": 74.4}, "polarisation_gained_in_each_field_uC_per_cm2": {"r²SCAN+rVV10": [6.22, 5.98], "PBEsol": [7.45, 7.19], "LDA": [6.59, 6.4]}, "energy_stored_in_each_field_J_per_cm3": {"r²SCAN+rVV10": [3.09, 2.92], "PBEsol": [3.7, 3.52], "LDA": [3.26, 3.13]}}, "soft_mode_along_a_b_c_per_cm": {"r²SCAN+rVV10": [119, 158, 139], "PBEsol": [112, 152, 128], "LDA": [116, 153, 137]}, "its_share_of_the_ions'_permittivity": {"r²SCAN+rVV10": [0.23, 0.2, 0.38], "PBEsol": [0.32, 0.2, 0.43], "LDA": [0.33, 0.22, 0.41]}, "the_cell's_lowest_and_highest_optical_vibration_per_cm": {"PBEsol": [100, 3191]}, "gap_eV": {"r²SCAN+rVV10": 2.78, "PBEsol": 2.42, "LDA": 2.45, "HSE06": 4.03, "dielectric-dependent hybrid": 3.98}, "dielectric-dependent_hybrid's_share_of_exact_exchange": 0.167, "space_group": {"r²SCAN+rVV10": "P1, whose arrangement is itself polar", "PBEsol": "P1, whose arrangement is itself polar", "LDA": "P1, whose arrangement is itself polar"}, "a_b_c_A": {"r²SCAN+rVV10": [4.677, 4.478, 2.922], "PBEsol": [4.692, 4.477, 2.917], "LDA": [4.651, 4.412, 2.896]}, "angles_deg": {"r²SCAN+rVV10": [90.2, 90.0, 88.2], "PBEsol": [90.2, 90.0, 88.1], "LDA": [90.2, 90.0, 88.5]}, "volume_per_formula_unit_A3": {"r²SCAN+rVV10": 30.58, "PBEsol": 30.63, "LDA": 29.71}, "mean_polar_shift_of_Ti_along_a_b_c_A": {"r²SCAN+rVV10": [0.015, -0.031, 0.033], "PBEsol": [0.014, -0.034, 0.033], "LDA": [0.021, -0.023, 0.029]}, "polarisation_of_the_ions'_shifts_by_formal_charges_uC_per_cm2": {"r²SCAN+rVV10": 6.2, "PBEsol": 6.3, "LDA": 4.7}, "what_explains_them_in_r²SCAN+rVV10": {"by_element": {"Ti": {"mean_bond_A": 1.936, "shortest_bond_A": 1.816, "coordination": 5.5, "largest_shift_A": 0.26, "mean_PBEsol_born_charge_along_a_b_c_e": [5.41, 5.13, 6.73]}, "Al": {"mean_bond_A": 1.914, "shortest_bond_A": 1.884, "coordination": 6.0, "largest_shift_A": 0.04, "mean_PBEsol_born_charge_along_a_b_c_e": [3.61, 3.79, 3.48]}, "O": {"largest_shift_A": 0.24, "mean_PBEsol_born_charge_along_a_b_c_e": [-2.56, -2.51, -3.01]}, "H": {"mean_bond_A": 0.983, "shortest_bond_A": 0.981, "coordination": 1.0, "largest_shift_A": 0.25, "mean_PBEsol_born_charge_along_a_b_c_e": [0.6, 0.84, 0.41]}}, "framework's_bonds": {"ideal": 48, "lost": 0, "new": 0}, "valence_edge": {"over_the_mean_potential_at_the_oxygen_cores_eV": 122.49, "elements'_shares": {"O": 0.97}}, "conduction_edge": {"over_the_mean_potential_at_the_oxygen_cores_eV": 125.27, "elements'_shares": {"Ti": 0.92, "O": 0.07}}}, "changes": {"from": "rutile TiO₂, stress-free", "1000 over the mean static permittivity": {"r²SCAN+rVV10": 16.0, "PBEsol": 14.5, "LDA": 13.3, "methods_agree_on_the_sign": "yes"}, "the permittivity between fields of ±1 MV/cm along the most polarisable axis": {"r²SCAN+rVV10": -234.1, "PBEsol": -331.3, "LDA": -197.6, "methods_agree_on_the_sign": "yes"}, "the gap, in eV": {"r²SCAN+rVV10": 0.57, "PBEsol": 0.55, "LDA": 0.61, "HSE06": 0.63, "dielectric-dependent hybrid": 0.98, "methods_agree_on_the_sign": "yes"}}, "wholly_in_r²SCAN+rVV10": {"method": "The same structure and force constants, with r²SCAN+rVV10's own optical permittivity and Born charges, from finite fields on a k-mesh of their own. In tests in PBEsol, such meshes made the optical permittivity 2 to 3% too low.", "static_permittivity_along_a_b_c": [44.6, 37.6, 67.3], "optical_permittivity_along_a_b_c": [5.07, 4.97, 5.92]}, "r²SCAN+rVV10_structure": {"cell_A": [[4.747, 4.548, -0.006], [4.605, -4.407, 0.008], [-4.678, -0.061, -5.845]], "fractional_positions": {"Ti": "0.3534 0.8756 0.7351; 0.1021 0.6290 0.2310; 0.2897 0.2652 0.5018; 0.0266 0.0136 0.9952; 0.7273 0.7423 0.5022; 0.4821 0.5014 0.0079", "Al": "0.8719 0.3802 0.7496; 0.6249 0.1264 0.2533", "O": "0.3948 0.1799 0.7501; 0.3594 0.5769 0.7520; 0.0491 0.7786 0.4981; 0.4425 0.7359 0.5017; 0.1113 0.3284 0.2514; 0.1466 0.9365 0.2535; 0.1874 0.4832 0.9922; 0.8603 0.0785 0.7508; 0.8936 0.6789 0.7515; 0.5654 0.2712 0.5014; 0.9446 0.2195 0.5017; 0.6415 0.4217 0.2505; 0.3158 0.0239 0.0078; 0.7054 0.9710 0.0115; 0.6074 0.8238 0.2509; 0.7992 0.5267 0.9930", "H": "0.9755 0.0679 0.5025; 0.7285 0.8138 0.0030"}}, "run_times": ["a search with the learned potential PET-MAD, 2 runs (26 atoms): 134 to 153 s each on 16 vCPUs (Intel Xeon).", "a search with the learned potential PET-MAD, 2 runs (26 atoms): 288 to 297 s each on 32 vCPUs (AMD EPYC).", "PBEsol relaxation in VASP, 14 runs (26 atoms): 130 to 388 s each on 16 vCPUs (AMD EPYC, Intel Xeon).", "PBEsol forces on displaced atoms in VASP, 19 runs (26 atoms): 541 to 1,242 s each on 16 vCPUs (AMD EPYC, Intel Xeon).", "r²SCAN+rVV10 relaxation in VASP, 3 runs (26 atoms): 749 to 1,229 s each on 16 vCPUs (AMD EPYC).", "PBEsol permittivity and Born charges by perturbation theory in VASP, 3 runs (26 atoms): 454 to 1,033 s each on 16 vCPUs (AMD EPYC, Intel Xeon).", "r²SCAN+rVV10 forces on displaced atoms in VASP, 11 runs (26 atoms): 378 to 1,003 s each on 16 vCPUs (AMD EPYC, Intel Xeon).", "r²SCAN+rVV10 relaxation under constant forces in VASP, 2 runs (26 atoms): 946 to 1,389 s each on 16 vCPUs (AMD EPYC).", "r²SCAN+rVV10 levels on a fine mesh in VASP (26 atoms): 409 s on 16 vCPUs (AMD EPYC).", "PBEsol relaxation under constant forces in VASP, 2 runs (26 atoms): 328 to 338 s each on 16 vCPUs (AMD EPYC).", "PBEsol levels on a fine mesh in VASP, 3 runs (26 atoms): 209 to 286 s each on 16 vCPUs (AMD EPYC).", "LDA relaxation in VASP, 2 runs (26 atoms): 167 to 281 s each on 16 vCPUs (AMD EPYC, Intel Xeon).", "LDA forces on displaced atoms in VASP, 5 runs (26 atoms): 70 to 703 s each on 16 vCPUs (AMD EPYC, Intel Xeon).", "LDA permittivity and Born charges by perturbation theory in VASP (26 atoms): 912 s on 16 vCPUs (AMD EPYC).", "LDA relaxation under constant forces in VASP, 2 runs (26 atoms): 205 to 208 s each on 16 vCPUs (AMD EPYC, Intel Xeon).", "LDA levels on a fine mesh in VASP (26 atoms): 143 s on 16 vCPUs (AMD EPYC).", "HSE06 single point in VASP, 2 runs (26 atoms): 534 to 733 s each on 32 vCPUs (AMD EPYC, Intel Xeon).", "dielectric-dependent hybrid single point in VASP (26 atoms): 423 s on 32 vCPUs (Intel Xeon).", "r²SCAN+rVV10 permittivity and Born charges in finite fields in VASP (26 atoms): 1,579 s on 32 vCPUs (Intel Xeon)."]}